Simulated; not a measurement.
{"formula": "Sm2ReC2", "space_group": "Pnma", "property": "optical response and colour of a metal", "method": {"name": "r²SCAN", "program": "our DFT code", "known_error": "In our tests on 21 metals, its reflectance near 633 nm missed the measured one by 4 percentage points in the median, but by 19 to 28 in copper, TiN and AuAl₂, and in an earlier test by 38 in VN."}, "notes": ["The spectrum is that of independent particles, without local fields or spin–orbit coupling. The free electrons' damping isn't calculated, but taken as 0.1 eV. The transitions between bands are smeared by 0.1 eV, and their lifetimes, which would smooth peaks and dips, are left out.", "A reflectance is a flat surface's at normal incidence, and the colour is that of its mirror reflection in daylight. They and ε are means over polarisations. The film is free-standing and has that mean ε, and the sunlight is AM1.5G. The sphere is far smaller than the wavelength, and a value for a range is a mean over photon energy.", "The 4f electrons of Sm are held in the core, so every transition from or to them is missing.", "The lowest plasmon is taken as the first energy at which ε₁ rises through zero with an ε₂ under 2, or under 5 if that zero is sharp. The strongest peak of energy loss can lie far higher. Over 8 eV ε₁ often grazes zero, so the plasmon can be many eV wide, and another zero could have counted. Its energy hasn't been tested against measurement.", "The remaining notes are on the crystal's structure and ground state.", "Sm is calculated as trivalent, with its 4f electrons held in the core, so their moment and levels are left out. Its PAW file is pslibrary's, regenerated with an added f projector that was set by agreement with VASP.", "The ground state's values with spin–orbit coupling are our DFT code's without it, plus the changes that VASP finds in r²SCAN, since our DFT code can't add it with our PAW files that hold 4f electrons in the core."], "structure": {"cell": {"a": 6.644, "b": 5.262, "c": 10.067}, "sites": [["Sm", "4c", 0.0283, 0.25, 0.2138], ["Sm", "4c", 0.1855, 0.25, 0.5526], ["Re", "4c", 0.2276, 0.25, 0.8599], ["C", "4c", 0.3147, 0.25, 0.04], ["C", "4c", 0.4621, 0.25, 0.7414]], "relaxed_in": "r²SCAN", "starting_structure": "a calculated one from the Materials Project"}, "values": {"unscreened_plasma_energy_of_free_electrons_eV": 2.42, "least_unscreened_plasma_energy_over_polarisations_eV": 2.05, "polarisation_of_plasmon_and_onset": "along a", "lowest_plasmon_eV": 15.86, "interband_onset_eV": null, "reflectance_percent": {"450 nm": 40, "550 nm": 43, "633 nm": 43, "650 nm": 43}, "permittivity_at_633_nm": {"ε1": 4.5, "ε2": 14}, "interband_ε2": {"0.5 eV": 29, "0.75 eV": 24, "1 eV": 19, "1.25 eV": 19, "1.5 eV": 19, "2 eV": 14, "3 eV": 9.8, "5 eV": 7.7}, "colour_CIELAB": {"L*": 72, "a*": -3, "b*": 4, "C*": 5}, "sunlight_absorbed_by_an_opaque_piece_percent": 53, "daylight_through_a_10_nm_film_percent": 31, "width_of_hyperbolic_range_eV": 0.0, "absorption_of_a_small_sphere_in_water_um2_per_um3": {"400 to 700 nm": 17, "700 to 1350 nm": 6.4}, "mean_interband_ε2_from_800_to_2500_nm": 22}, "ground_state": {"method": "r²SCAN", "program": "our DFT code", "energy_above_hull_meV_per_atom": 0, "magnetic_order_without_4f_moments": "none"}, "notes_on_the_results": {"notes": ["The free electrons' plasma energy is 2.42 eV (2.8 along a, 2.4 along b and 2.0 along c). The plasmon is given for light polarised along a, where the crystal conducts best. That polarisation's ε₁ first rises through zero at 0.50 eV, but with an ε₂ of 29 that is too damped to count as a plasmon. The lowest zero that is sharp, or has little loss, is the plasmon at 15.86 eV.", "For light polarised along a, the ε₂ of the transitions between bands is already over 1 at 0.3 eV, the lowest energy that is looked at, so no onset is given. A clear window, in which it stays under 1 just above the plasmon, is looked for only where the plasmon lies under 5 eV.", "At 633 nm, by axis, ε is 3.6 + 16i along a, 4.1 + 9.2i along b and 5.9 + 18i along c. Depending on the polarisation, it reflects 47% along a, 35% along b and 47% along c, a contrast of 12 points.", "The absorption of a small sphere of it in water has no strong, clear peak between 0.5 and 5 eV, but rises to 50 μm² per μm³ by 5 eV. The sphere's plasmon needs ε₁ near −3.5 and a small ε₂.", "From 5.79 eV to 8 eV, the highest that is looked at, ε₁ is negative for one polarisation and positive for another, and that is the widest of several such stretches. But to count as hyperbolic it has to be larger in size than ε₂ in both, and no such range is 0.05 eV wide. Within that stretch it comes nearest at 7.22 eV, where ε is −0.65 + 6.1i along a, 0.74 + 4.6i along b and −0.87 + 5.5i along c."]}, "run_times": {"this_property": ["Our DFT code, r²SCAN single point with independent-particle optics (20 atoms, 180 k-points, 164 empty bands): 38 min on 16 vCPUs (AMD EPYC)."]}}